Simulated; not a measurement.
{"property": "binding of a point defect to a dislocation", "host": "BAs", "host_structure": "zinc-blende", "dislocation": "90° Shockley partial", "burgers_vector": "1/6⟨112⟩, 1.95 Å long", "line": "⟨110⟩", "glide_plane": "{111}", "core": "As core", "form": "glide set, with the double-period reconstruction", "defect": "P in place of B", "series": ["Substitutes for B, and its vacancy, at the 90° Shockley partial (As core; double period) in BAs, by defect", "P in place of B at the dislocations of BAs, by dislocation"], "definition": "The defect's energy in the perfect crystal less that at its best place found at the core, each over the same cell without it, so that a positive value means attraction. The defect is defined by the atoms added and removed, and may take any shape. The main value has the Fermi level 15% of the way up each method's own gap, which is about as near to the middle as the clean cores stay neutral in both r²SCAN and HSE06, and on each side the charge that HSE06 makes stable there, among those found. The cores' own bands keep their filling. The guest has left its site and is bonded to B, as when it changes places with a neighbour, both at the core and in the perfect crystal. No start had the guest and that neighbour far apart, which may be lower still.", "cell": "A periodic cell of 576 atoms, 13.5 Å long along the line, has two straight dislocations of opposite sign, joined by a ribbon of intrinsic stacking fault. Each lies 17 Å from the nearest other, and the cell was strained to cancel its mean stress, except along the line. The two cores are chemically unlike, and can carry opposite charges, which shifts each one's electrostatic potential. One dislocation takes the defect.", "method": "Plane-wave PAW DFT in our DFT code, at 0 K, with no vibrations or spin–orbit coupling. Every run has a cutoff of 330 eV (the middle of its fade, and below the program's default for many elements), with our DFT code's larger frozen core for As, and Gaussian smearing of 0.01 eV. r²SCAN relaxed the structures, at its own lattice. The values in HSE06 and a dielectric-dependent r²SCAN hybrid (10.7% exact exchange, which is 1/ε∞ in r²SCAN) are single points on those. Each supercell's energy follows our DFT code's search for lower electronic states, magnetic ones included. The reference is a perfect supercell of 576 atoms with the same length along the line. Forces are under 0.02 eV/Å, at the k-point (¼, ¼, ¼). Charged cells have Kumagai and Oba's correction, with r²SCAN's static permittivity (a mean of 9.4), and the two cells are aligned by the potential at the atoms farthest from the cores. A charge counts only where our own test finds its carriers bound to the defect, and not spread through the cell or along a core. A carrier that only a hybrid's own relaxation would trap is missed.", "search": "At the core the learned potential PET-MAD made 65 relaxations, from unlike sites and from random leaps. At each charge of the main search another learned potential relaxed 45 starts. DFT relaxed 71 structures: the lowest of those and some sites picked for their strain or bonding, and at other charges its own lowest and some with a bond opened, and some for their likeness to the crystal's best, and some in or beside the form in which the clean core traps a pair of carriers, and some in which the guest had changed places with a neighbour, on selected bonds only. The perfect crystal was searched likewise, with 12 in DFT, some from such a change of places.", "known_errors": "This kind of calculation missed its small check against measurements. In Si, r²SCAN binds neutral O 44% and neutral B 90% more strongly than measured, and neutral Au 53% more weakly, though measurements average over sites. A weaker check of sites, mostly against images of nitride alloys, passed with 9 of 10: in eight cases in GaN, AlN and diamond (four from one experiment) r²SCAN puts the solute on the observed side of the core, as its size alone would, and in GaN it picks the dislocation that gathers more Al, but not the one that gathers more Mg. Binding energies in other hosts, and the charge levels, are unchecked. In 15 repeats, a cell with 1.8 times the atoms changed r²SCAN's binding by 0.025 eV (3%) on average, and by up to 0.08 eV (20%) for a charged dopant in GaAs. In 5, a longer line changed it by 0.016 eV (1%) on average. In 29 random cases, two searches from different seeds, one twice as wide and neither with exchanges of atoms, gave main values within 0.05 eV in 25. For a vacancy and an interstitial in SiC they differed by 0.6 and 0.7 eV (19 and 66%). In 6 cases the energy at some charge differed by over 0.1 eV, so the other charges and the levels are less sure. On 67 bindings in 14 semiconductors, r²SCAN in VASP differed by 0.024 eV (2%) on average, and at most by 0.18 eV (43%), for Cu in InP. That leaves out five in which VASP ended in another spin state, and those in which it gave no value. In 58 tests of r²SCAN, PBEsol and RPBE on small cells, these settings gave forces within 0.5% of those at 600 eV with the default cores.", "doubts": ["A charged defect's binding here includes the electrostatic potential of a charged line, which depends on the distance to the other core, and in a real crystal on its screening.", "Some of these results are doubtful; see the notes after them."], "charge": {"at_the_core": -2, "in_the_perfect_crystal": 2}, "binding_energy_eV": {"r²SCAN": 2.26, "HSE06": 1.14, "dielectric-dependent r²SCAN hybrid": 1.42}, "agreement": "All find attraction. They span 1.12 eV, or 70% of their mean size.", "by_charge": {"+2": {"r²SCAN at the core": "4 As at 2.31–2.53 Å, 0.0 μB, and metastable, as freeing carriers to a band gains 1.45 eV", "r²SCAN in the perfect crystal": "3 B + 1 As at 1.97–2.28 Å, 0.0 μB"}, "+1": {"r²SCAN at the core": "4 As at 2.30–2.66 Å, 1.0 μB, and metastable, as freeing carriers to a band gains 1.26 eV", "r²SCAN in the perfect crystal": "3 B + 1 As at 1.95–2.36 Å, 1.0 μB"}, "0": {"r²SCAN at the core": "2 B + 1 As at 1.94–2.25 Å, 0.0 μB, and metastable, as freeing carriers to a band gains 0.44 eV", "r²SCAN in the perfect crystal": "3 B + 1 As at 1.94–2.43 Å, 0.0 μB"}, "−1": {"r²SCAN at the core": "2 B + 1 As at 1.94–2.25 Å, 1.0 μB, and metastable, as freeing carriers to a band gains 0.57 eV", "r²SCAN in the perfect crystal": "leaves electrons in a band"}, "−2": {"r²SCAN at the core": "3 B + 1 As at 1.95–2.28 Å, 0.0 μB", "r²SCAN in the perfect crystal": "leaves electrons in a band"}, "−3": {"r²SCAN at the core": "3 B + 1 As at 1.92–2.28 Å, 1.0 μB, but not stable while the clean core is neutral, so the core itself may hold these carriers", "r²SCAN in the perfect crystal": "not calculated"}}, "charge_levels": {"about": "Transitions between the charges that count, in eV above the perfect crystal's valence edge, so with no shallow, hydrogen-like ones. HSE06 has only the charges that r²SCAN makes stable, or nearly so, in or near its gap, at the core or in the crystal. The core's are given only within the window in which the clean core stays neutral, as judged by the clean array's bands and by opening a bond to trap two carriers. Here it's narrowed by a deeper trap, which separate runs found by relaxing a guest's charged form without the guest.", "r²SCAN": {"crystal's_gap": 1.4, "in_the_perfect_crystal": {"+2/+1": 0.39, "+1/0": 0.86}, "window": [0.11, 0.23], "at_the_core": "none found", "binding_eV_with_the_Fermi_level_at_the_window's_ends": [1.86, 2.34]}, "HSE06": {"crystal's_gap": 1.84, "in_the_perfect_crystal": {"+2/+1": 0.75, "+1/0": 1.21}, "window": [0.13, 0.6], "at_the_core": "none found", "binding_eV_with_the_Fermi_level_at_the_window's_ends": [0.56, 2.44]}}, "structures_in_r²SCAN": {"about": "Of the main states. Atoms are given in Å from the guest, with z along the line, and at the core y normal to {111}. The crystal's nearest neighbours are 2.07 Å apart. A Löwdin charge depends on its basis, and suits only a comparison of the two places.", "clean_core": {"period_ang": 6.77, "in_6.77_ang_of_line": {"rings_of_3_4_5_or_7_atoms": {"5": 4, "7": 8}, "atoms_without_their_four_usual_neighbours": {"As bonded to 1 As and 3 B": 4}}, "shortest_and_longest_bonds_ang": {"B–As": [2.02, 2.24], "As–As": [2.54, 2.55]}, "least_and_greatest_bond_angle_deg": [94, 134]}, "at_the_core": {"ang_from_the_core's_middle": 2.7, "side": "the extra half-plane's (compressed)", "clean_site's_Voronoi_volume_percent_over_the_crystal's": 1.9, "clean_site's_neighbours": {"As": 4}, "electron's_potential_energy_at_the_clean_site_over_the_far_atoms'_eV": -0.83, "nearest_atoms": "3 B + 1 As at 1.95–2.28 Å", "ang_off_its_site": 3.61, "host_atoms_that_moved_over_0.3_bonds": 4, "Lowdin_charge_e": 0.62, "moment_added_to_the_cell_muB": 0.0, "charge_correction_eV": 0.34, "shape": "The guest has left its site and is bonded to B, as when it changes places with a neighbour. The clean site is the one that it has left.", "atoms": ["P 0.00 0.00 0.00", "B -0.67 0.76 -1.66", "B -0.67 0.76 1.66", "B 0.06 -1.97 0.00", "As 2.18 0.64 0.00", "As -2.66 0.10 -1.70", "As -2.66 0.10 1.70", "As -1.89 -2.68 0.00", "As -0.35 2.85 1.67", "As -0.35 2.85 -1.68", "As 0.99 -2.70 1.69", "As 0.99 -2.70 -1.70", "As 0.27 0.07 3.37", "As 0.27 0.07 -3.37", "B -3.56 0.81 0.00"]}, "in_the_perfect_crystal": {"nearest_atoms": "3 B + 1 As at 1.97–2.28 Å", "ang_off_its_site": 2.35, "host_atoms_that_moved_over_0.3_bonds": 1, "Lowdin_charge_e": 0.64, "moment_added_to_the_cell_muB": 0.0, "charge_correction_eV": 0.35, "shape": "The guest has left its site and is bonded to B, as when it changes places with a neighbour.", "atoms": ["P 0.00 0.00 0.00", "B 1.92 0.44 0.00", "B -0.96 0.44 -1.66", "B -0.96 0.44 1.66", "As 0.00 -2.28 0.00", "As 1.96 2.53 0.00", "As -0.98 2.53 1.69", "As -0.98 2.53 -1.69", "As 0.01 -0.26 3.38", "As 0.01 -0.26 -3.38", "As 2.92 -0.26 1.70", "As 2.92 -0.26 -1.70", "As -2.93 -0.26 -1.68", "As -2.93 -0.26 1.68"]}}, "notes_on_the_results": {"doubts": ["Atoms over two bonds from the defect moved by up to 1.3 Å, so the core has shifted or been rebuilt, and the value holds for one defect in each 14 Å of line.", "Our DFT code warned of gap_may_close in HSE06 and the dielectric-dependent r²SCAN hybrid.", "At the charge −2 or −3 the core has rebonded along the cell's whole length, and holds the added electrons in a band of its own, so the values that rest on that state are those of a row of such defects."]}, "run_times": ["r²SCAN relaxation of the host alone in the dipole's cell, with a search for lower electronic states, in our DFT code (576 atoms): 20 s on one H100.", "a search of a defect's sites and shapes, with the learned potential PET-MAD, 2 runs (576 atoms): 222 to 225 s each on 16 vCPUs (AMD EPYC, Intel Xeon).", "r²SCAN relaxation of the defect in the dipole's cell, with a search for lower electronic states, in our DFT code, 71 runs (576 atoms): 20 to 69 s each on one H100.", "relaxations with a learned potential, and not DFT, 11 runs (576 atoms): 3 to 16 s each on one shared H100.", "r²SCAN relaxation of the host after the guest has left, in the dipole's cell, with a search for lower electronic states, in our DFT code, 8 runs (576 atoms): 26 to 59 s each on one H100.", "HSE06 single point of the defect in the dipole's cell, with a search for lower electronic states, in our DFT code, 5 runs (576 atoms): 34 to 38 s each on one H100.", "HSE06 single point of the host alone in the dipole's cell, with a search for lower electronic states, in our DFT code (576 atoms): 34 s on one H100.", "r²SCAN relaxation of carriers that the clean core traps, in the dipole's cell, with a search for lower electronic states, in our DFT code, 2 runs (576 atoms): 22 s each on one H100.", "HSE06 single point of carriers that the clean core traps, in the dipole's cell, with a search for lower electronic states, in our DFT code (576 atoms): 34 s on one H100.", "dielectric-dependent r²SCAN hybrid single point of the defect in the dipole's cell, with a search for lower electronic states, in our DFT code (576 atoms): 44 s on one H100.", "dielectric-dependent r²SCAN hybrid single point of the host alone in the dipole's cell, with a search for lower electronic states, in our DFT code (576 atoms): 42 s on one H100.", "r²SCAN relaxation of the host alone in the perfect supercell, with a search for lower electronic states, in our DFT code (576 atoms): 20 s on one H100.", "r²SCAN relaxation of the defect in the perfect supercell, with a search for lower electronic states, in our DFT code, 12 runs (576 atoms): 20 to 54 s each on one H100.", "HSE06 single point of the defect in the perfect supercell, with a search for lower electronic states, in our DFT code, 3 runs (576 atoms): 35 to 38 s each on one H100.", "HSE06 single point of the host alone in the perfect supercell, with a search for lower electronic states, in our DFT code (576 atoms): 38 s on one H100.", "dielectric-dependent r²SCAN hybrid single point of the defect in the perfect supercell, with a search for lower electronic states, in our DFT code (576 atoms): 44 s on one H100.", "dielectric-dependent r²SCAN hybrid single point of the host alone in the perfect supercell, with a search for lower electronic states, in our DFT code (576 atoms): 47 s on one H100."]}